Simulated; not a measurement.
{"formula": "BaAl2Te4", "space_group": "P4/nbm", "property": "point defect", "of": {"defect": "Mg on Al's site", "site": ["Al", "2d", 0.75, 0.25, 0.5]}, "method": {"name": "HSE06 supercell at one k-point, with the atoms held where r²SCAN+rVV10 left them after a search in PBEsol, and corrected for its size", "program": "VASP 6.6.1, with our DFT code for the band gap and the permittivities, and pydefect 0.10.1 for the correction", "known_error": "Only two deep acceptors' levels were checked, which were 0.06 and 0.13 eV deeper than measured; it binds localised holes less deeply than our study in r²SCAN, by up to 2 eV in the widest gaps."}, "notes": ["Only the nearest neighbours are listed, so longer bonds may be left out.", "The remaining notes are on the crystal's structure and ground state.", "The gap in r²SCAN+rVV10 is typically 20 to 30% too narrow, by our tests.", "With spin–orbit coupling a gap in r²SCAN+rVV10 is usually too narrow, so it needn't be nearer the real one than the gap without."], "caution": "Some of these results are doubtful; see the notes after them.", "values": {"host_band_gap_eV": 2.25, "stable_charges": [0, -1], "further_charges_may_be_stable": true, "transition_levels": [{"charges": "0/-1", "above_valence_band_eV": null, "below_conduction_band_eV": null}]}, "structure": {"origin_choice": 2, "cell": {"a": 8.551, "c": 6.709}, "sites": [["Ba", "2a", 0.25, 0.25, 0], ["Al", "2c", 0.75, 0.25, 0], ["Al", "2d", 0.75, 0.25, 0.5], ["Te", "8m", 0.0821, 0.9179, 0.2513]], "relaxed_in": "r²SCAN+rVV10", "starting_structure": "a measured one from the Crystallography Open Database"}, "ground_state": {"method": "r²SCAN+rVV10", "program": "our DFT code", "energy_above_hull_meV_per_atom": 0, "magnetic_order": "none"}, "notes_on_the_results": {"notes": ["Charges from +1 to −1 were calculated, in a supercell of 56 atoms whose images lie 13.4 Å apart. There, at one mean-value k-point, away from Γ, VASP relaxed nine defect structures with PBEsol, and then, with r²SCAN+rVV10, the best at each charge that the defect held. A relaxation stops, often at its first step in the second functional, once it is predicted to gain under 4 meV more in the first or 8 meV in the second, and that gain is counted. One that runs out of steps may have up to 50 meV left. The size correction (after Kumagai and Oba) uses a static permittivity of 8.7 to 10.6 by axis. Of two sites it is on the one that is lowest at a charge of −1, by 0.17 eV in PBEsol. Its other charges were started only there, and on another site its levels may differ.", "VASP then ran HSE06 on three of the defect's structures and on the perfect cell, with the atoms held. Those are the states that were stable in r²SCAN or might become so, and the hybrid hasn't tested any other charge. The valence-band top is the perfect cell's highest level, moved by r²SCAN's step from its k-point to the true top, and the gap of 2.3 eV is HSE06's by our DFT code. These values leave out spin–orbit coupling, which narrows the ground state's gap by 0.24 eV.", "As the Fermi level rises through the gap, the defect's charge goes from 0 to −1. (0/−1) isn't settled: at a charge of 0, the study in r²SCAN, with self-interaction taken out, traps its hole, and the hybrid binds it less than that study does, and by under 0.6 eV if at all, on a structure from that study. It isn't known whether the defect can turn positive.", "Counting from the valence-band top, the study from r²SCAN+rVV10's energies, in the same gap, has (0/−1) at 0.38 eV. That study's energy at a charge of 0 isn't plain r²SCAN's, whose self-interaction tends to spread a carrier. The trapped hole's energy is taken from its orbital, as calculated in the same structure without that carrier.", "At a charge of −1, it has 4 Te at 2.76 Å and 2 Al at 3.34 Å, where Al had 4 Te at 2.63 Å and 2 Al at 3.35 Å.", "With self-interaction taken out, the study in r²SCAN traps a hole 0.38 eV from the valence-band top, at a charge of 0. Methods can differ by half an eV or more on such a carrier, even on one structure.", "These further numbers aren't settled. A state at a charge of 0 isn't counted, since a carrier is bound less than in r²SCAN with its self-interaction taken out. If it is counted, then by HSE06's own states, at 0 and −1, (0/−1) lies 0.24 eV above the valence-band top. The energy of so spread a hole depends on the cell. At its one k-point, the perfect crystal's highest filled level lies 0.11 eV below the valence-band top, and the hole gains up to 0.07 eV by exchange with itself.", "No starting structure put a second hole into the first one's distortion, so a state with two may lie lower than any here, which would deepen its level or add one."]}, "run_times": {"this_property": ["Our DFT code, r²SCAN single point, 2 runs (14 atoms): 11 s (24 k-points) and 13 s (72 k-points) on 4 vCPUs (AMD EPYC).", "Our DFT code, r²SCAN single point with band energies (14 atoms, 24 k-points, bands at 34 k-points): 9 s on 16 vCPUs (AMD EPYC).", "Our DFT code, r²SCAN single point with band energies, 2 runs (14 atoms): 11 s (54 k-points, bands at 4 k-points) and 12 s (24 k-points, bands at 11 k-points) on 4 vCPUs (AMD EPYC).", "Our DFT code, HSE06 single point with band energies (14 atoms, 36 k-points, bands at 1 k-point): 1.8 min on 16 vCPUs (Intel Xeon).", "Our DFT code, r²SCAN DFPT Γ-point phonons, permittivity and Born charges with their ground state (14 atoms, 36 k-points, further k-points of its own for the field's response): 14 min on 4 vCPUs (AMD EPYC 7R32).", "pydefect, finite-size charge corrections, 12 runs: 2 to 3 s each on 4 vCPUs (Intel Xeon), summing to 25 s.", "Its runs, timed or not, include those on the perfect crystal, and the semilocal search for the defect's structures."]}}